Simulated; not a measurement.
{"formula": "Na2CaCeF8", "space_group": "I-4m2", "property": "refractive index and optical absorption", "method": {"name": "r²SCAN by independent particles, moved to HSE06's gap, without excitons, local fields, phonons or spin–orbit coupling", "program": "dft", "known_error": "In our tests on 54 crystals with direct gaps over 1.2 eV, it missed the refractive index measured below the gap by 3% on average, while Abbe numbers were about a quarter too high, and absorption near the edge was often only half the measured."}, "notes": ["r²SCAN misplaces the f levels of Ce, so the transitions from or to them are unreliable.", "The onsets share the error of HSE06's gap. In our three tests on gaps that end in an empty f level, HSE06 without spin–orbit coupling lay 0 to 1.1 eV above the measured optical gap.", "The remaining notes are on the crystal's structure and ground state.", "The gap of a halide in r²SCAN is typically 25 to 35% too narrow, by our tests."], "caution": "Some of these results are doubtful; see the notes after them.", "values": {"refractive_index_at_long_wavelengths": 1.54, "electronic_permittivity": 2.36, "refractive_index_at_589_nm": 1.56, "refractive_index_at_589_nm_by_polarisation": {"across c": 1.55, "along c": 1.56}, "birefringence_at_long_wavelengths": 0.009, "birefringence_at_589_nm": 0.01, "abbe_number": 34, "onset_of_direct_absorption_at_1_per_μm_eV": 4.87, "onset_above_band_gap_eV": 0.13, "onset_of_direct_absorption_at_10_per_μm_eV": 5.05, "direct_absorption_at_589_nm_per_μm": 0, "efficiency_of_an_ideal_solar_cell_0.5_μm_thick_by_direct_absorption_percent": 0.0}, "structure": {"cell": {"a": 5.447, "c": 10.839}, "sites": [["Na", "2a", 0, 0, 0], ["Na", "2c", 0, 0.5, 0.25], ["Ca", "2b", 0, 0, 0.5], ["Ce", "2d", 0, 0.5, 0.75], ["F", "16j", 0.2358, 0.2566, 0.628]], "relaxed_in": "r²SCAN", "starting_structure": "a calculated one from the Alexandria database"}, "ground_state": {"method": "r²SCAN", "program": "dft", "energy_above_hull_meV_per_atom": 0, "magnetic_order": "none"}, "notes_on_the_results": {"notes": ["Every transition is moved up by 1.74 eV, which makes the least direct gap 4.76 eV, as in HSE06. The band gap in HSE06 is 4.73 eV, and without phonons nothing is absorbed between the two.", "The transition across r²SCAN's least direct gap, at Γ, is forbidden or nearly so: its Kane energy 2|p|²/m is under 0.01 eV. No transition at that point up to 3.0 eV higher has a mean Kane energy of 1 eV.", "The polarisations' onsets lie close together: their spread, from where one reaches 1 per μm to where all do, is 0.03 eV.", "Up to 12 eV, the mean ε₂, smoothed by 0.1 eV, has peaks of 1.8 at 5.4 eV and 1.3 at 7.4 eV.", "Spin–orbit coupling, which is left out, narrows the least direct gap by 0.14 eV, and may move the onsets by as much."]}, "run_times": {"this_property": ["HSE06 single point with band energies (12 atoms, 75 k-points, bands at 5 k-points): 53 s on 16 vCPUs (AMD EPYC).", "r²SCAN single point with independent-particle optics (12 atoms, 5×5×5 k-mesh, 101 bands, k·p interpolation between the k-points): 44 s on 4 vCPUs (Intel Xeon).", "r²SCAN single point with independent-particle optics (12 atoms, 5×5×5 k-mesh, 1 k-point for the optics, 37 empty bands): 19 s on 4 vCPUs (Intel Xeon).", "Together these used 18 vCPU-minutes."]}}